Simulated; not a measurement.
{"what": "Modifying a surface, as before an etch: O replaced by S, on bare tetragonal SrTiO₃(001), SrO-ended", "coverage": "9 exchanges in the cell, which is 7.4 per nm², or 9/4 for each (1×1) cell of the unreconstructed face (a tetragonal cell, with twice the cubic one's area)", "series": "The coverage changes, through 1, 3, 6, 9, 12 and 18 in the cell.", "method": "Plane-wave PAW DFT in our DFT code, with a smooth cutoff centred on 570 eV, a Γ-centred 2×2 mesh, a dipole correction, and Gaussian smearing of 0.02 eV, extrapolated to zero. Slabs and gases were relaxed in r²SCAN+rVV10. RPBE, rev-vdW-DF2 and HSE06 are single points on the r²SCAN+rVV10 structures and lattice, and of those only rev-vdW-DF2 has dispersion. The cell keeps the untreated lattice, so a modified layer can be strained. Energies have no zero-point, thermal or spin–orbit terms, and none is a barrier. Each slab's energy had a search for lower electronic states, spin-polarised ones included (a lighter one in HSE06). Each gas is the lowest of a few shapes, in each functional's own lowest spin, which needn't be the measured ground state.", "starting_surface": "Sr₂₄Ti₁₆O₅₆, over 121.1 Å². The slab was cut from the bulk crystal, with 5 planes, of which the lowest 2 are held. Its back is bare and relaxed. This slab is the plain cut of the crystal's low-temperature form, and leaves out any reconstruction of the real face.", "search": "Basin hopping with short anneals, on the learned potentials PET-MAD-XS and PET-MAD-S (1.6), which have no spin, tried 9,685 structures, with the added atoms on the surface, in its bonds and beneath it. From the lowest, 200 more were tried on another learned potential. The surface's own atoms could move, but none was added or lost beyond the exchange, which fixes only the net composition. A structure didn't count if a molecule had come off, if two like added atoms had bonded, if one lay among the held atoms, or if it stood over 6 Å above the starting top. DFT calculated 18 of them and relaxed 4, with PET-MAD-S choosing the optimiser's steps. The lowest in this cell needn't be the real surface's form, nor one that it can reach.", "known_errors": "This surface's values haven't been checked against measurements. On elemental metals, r²SCAN+rVV10 overbound 14 measured adatoms by a mean 12% of their bonds (0.41 eV), and RPBE erred by 5%. Against nine measured enthalpies of reactions among main-group gases, the bare electronic energies were off by a mean 2% (0.16 eV) in r²SCAN+rVV10, 8% in RPBE, 5% in rev-vdW-DF2 and 2% in HSE06. Against four of tungsten's fluorides, which also lack spin–orbit coupling, r²SCAN+rVV10 overbound by a mean 7% (0.9 eV). Removal energies haven't been checked against measurements, and aren't etch rates. They can jump by several eV between coverages, with how well the hole heals. Of about 1,600 whose remaining atoms another calculation also reached, a fifth were over 10% lower with the rest in its lowest known form. RPBE's removal energies can be far below the others'. In one test each on Si, TiN and HfO₂, relaxing the slabs in RPBE at its own volume raised them by 1, 5 and 19% (up to 0.65 eV), which closed under a fifth of that difference. A second search, twice as hard and from another seed, ended over 0.05 eV a cell above or below the first in 3 of 78 plain overlayers, and in 33 of 76 rebuilt layers. Those 33 differed by a median 3% of the mean reaction energy (0.04 eV), and four by over 10%. On the same structures and one k-point, VASP differed from our DFT code by a mean 0.7% in both 173 reaction energies (0.01 eV) and 100 removal energies (0.03 eV). Lower structures can still have been missed. A rebuilt layer's shift of levels depends on the structure that its search ended in, which all the methods share. In 76 such layers a second search moved it by a mean 22% (0.24 eV) in r²SCAN+rVV10, and by up to 2 eV, with a change of sign. It moved 78 plain overlayers' shifts by a mean 4%, and seven of those by 0.05 to 0.5 eV.", "lowest_structure_in_r²SCAN+rVV10": "Back bonds broken in the cell, besides those of the atoms that were exchanged: 3. Added atoms that lie beneath a neighbour: 3. Atoms other than H, N, O, S and halogens that lie over 1.2 Å from the starting places that they best match: 1 Sr (up to 1.6 Å; 1 lifted by over 1.5 Å, and at most 1.6).", "reaction_energies_eV (negative is downhill)": [{"reaction": "O(surface) + H₂S(g) → S(surface) + H₂O(g)", "mean_from_the_starting_surface": {"r²SCAN+rVV10": -0.24, "RPBE": -0.13, "rev-vdW-DF2": -0.2, "HSE06": -0.31}, "methods_on_its_sign": "they agree", "mean_from_6_to_9_in_the_cell": {"r²SCAN+rVV10": 0.79, "RPBE": 0.79, "rev-vdW-DF2": 0.73, "HSE06": 0.71}}, {"reaction": "O(surface) + 1/2 S₂(g) → S(surface) + 1/2 O₂(g)", "mean_from_the_starting_surface": {"r²SCAN+rVV10": 1.43, "RPBE": 1.46, "rev-vdW-DF2": 1.46, "HSE06": 1.36}, "methods_on_its_sign": "they agree"}], "the_modified_layer": {"about": "All in r²SCAN+rVV10, as means over each group. For the surface's own atoms, two numbers are the values before and after the modification. Bonds are judged by distance. A back bond joins two of the starting surface's atoms, other than H and terminal groups, and counts as broken once it's 25% longer or another atom has gone into it. ICOHP (more negative for a stronger covalent bond, and not a bond energy) and the bond order ICOBI come from our DFT code's own, still provisional projection, and compare only between bonds of the same elements. Bader's charges are left out where their basins are in doubt. Löwdin's depend on the projection, and show only trends.", "added_atoms": [{"atoms": "4 S, bonded to 4 Sr and 1 Ti", "height_over_those_Å": 0.96, "Bader_charge_e": -1.3, "Löwdin_charge_e": -1.08, "S–Ti": {"length_Å": 2.513, "ICOHP_eV": -3.05, "ICOBI": 0.7}, "S–Sr": {"length_Å": 2.823, "range_Å": [2.8, 2.85], "ICOHP_eV": -1.11, "ICOBI": 0.15}}, {"atoms": "2 S, bonded to 4 Sr", "height_over_those_Å": 0.58, "Bader_charge_e": -1.39, "Löwdin_charge_e": -1.24, "S–Sr": {"length_Å": 2.838, "range_Å": [2.8, 2.89], "ICOHP_eV": -1.24, "ICOBI": 0.19}}, {"atoms": "2 S, bonded to 4 Sr and 1 Ti, with at least one of those over 0.6 Å above it", "height_over_those_Å": 0.66, "Bader_charge_e": -1.33, "Löwdin_charge_e": -1.11, "S–Ti": {"length_Å": 2.507, "ICOHP_eV": -3.05, "ICOBI": 0.67}, "S–Sr": {"length_Å": 2.842, "range_Å": [2.8, 2.88], "ICOHP_eV": -1.09, "ICOBI": 0.15}}, {"atoms": "1 S, bonded to 3 Sr and 2 Ti, with at least one of those over 0.6 Å above it", "height_over_those_Å": -0.06, "Bader_charge_e": -1.14, "Löwdin_charge_e": -0.68, "S–Sr": {"length_Å": 2.943, "range_Å": [2.9, 2.97], "ICOHP_eV": -0.71, "ICOBI": 0.1}, "S–Ti": {"length_Å": 2.305, "ICOHP_eV": -3.91, "ICOBI": 0.72}}], "lowest_and_highest_added_atom_over_the_starting_top_Å": [-1.35, 0.98], "mean_distance_to_the_nearest_like_added_atom_Å": {"S": 3.6}, "the_surface's_atoms": [{"atoms": "1 Sr, bonded to 1 S of the added atoms", "rise_Å": -0.03, "Bader_charge_e": [1.62, 1.6], "change_of_Löwdin_charge_e": 0.0, "back_bonds_an_atom": {"before": 8.0, "kept": 7.0, "lost_in_the_exchange": 1.0}, "kept_back_bonds": {"to": "O", "length_Å": [2.732, 2.709], "ICOHP_eV": [-0.55, -0.56], "ICOBI": [0.063, 0.064]}}, {"atoms": "6 Sr, bonded to 4 S of the added atoms", "rise_Å": 0.2, "Bader_charge_e": [1.61, 1.52], "change_of_Löwdin_charge_e": -0.06, "back_bonds_an_atom": {"before": 6.5, "kept": 4.0, "lost_in_the_exchange": 2.5}, "kept_back_bonds": {"to": "O", "length_Å": [2.623, 2.753], "ICOHP_eV": [-0.56, -0.44], "ICOBI": [0.074, 0.05]}}, {"atoms": "1 Sr, bonded to 5 S of the added atoms", "rise_Å": 0.31, "Bader_charge_e": [1.61, 1.52], "change_of_Löwdin_charge_e": -0.08, "back_bonds_an_atom": {"before": 7.0, "kept": 3.0, "lost_in_the_exchange": 4.0}, "kept_back_bonds": {"to": "O", "length_Å": [2.607, 2.777], "ICOHP_eV": [-0.58, -0.44], "ICOBI": [0.076, 0.05]}}, {"atoms": "1 lifted Sr, bonded to 5 S of the added atoms", "rise_Å": 1.61, "Bader_charge_e": [1.61, 1.54], "change_of_Löwdin_charge_e": -0.06, "back_bonds_an_atom": {"before": 7.0, "kept": 0.0, "broken": 3.0, "lost_in_the_exchange": 4.0}}, {"atoms": "8 Ti, bonded to 1 S of the added atoms", "rise_Å": -0.04, "Bader_charge_e": [2.32, 2.23], "change_of_Löwdin_charge_e": -0.07, "back_bonds_an_atom": {"before": 6.0, "kept": 4.8, "lost_in_the_exchange": 1.2}, "kept_back_bonds": {"to": "O", "length_Å": [1.958, 1.951], "ICOHP_eV": [-4.44, -4.61], "ICOBI": [0.62, 0.684]}}], "broken_back_bonds_in_the_cell": 3}, "levels_eV": {"about": "The edges are the highest filled and lowest empty levels on the mesh, from the vacuum over the top face. The whole slab's are often states of its untreated back, so the upper half's take only levels with a third or more of their weight above about the starting slab's middle, and can jump by 1 eV or more as a level crosses that share. They are a thin slab's, which may be surface states, and aren't the bulk's ionisation energy or electron affinity.", "edges": {"r²SCAN+rVV10": {"before": {"whole_slab": [-4.13, -1.73], "upper_half": [-4.13, -1.73]}, "after": {"whole_slab": [-5.23, -4.63], "upper_half": [-5.23, -3.92]}}, "HSE06": {"before": {"whole_slab": [-4.77, -1.25], "upper_half": [-4.77, -1.25]}, "after": {"whole_slab": [-5.58, -4.22], "upper_half": [-5.58, -3.52]}}}, "rise_of_the_vacuum_level_over_the_held_atoms'_potential": {"r²SCAN+rVV10": 2.94, "RPBE": 2.81, "rev-vdW-DF2": 2.7, "HSE06": 3.01}}, "other_structures": {"others_that_r²SCAN+rVV10_relaxed_to_within_0.01_to_0.2_eV_a_cell": 2}, "structure": {"about": "Relaxed in r²SCAN+rVV10, in Cartesian Å, and without its 40 deepest atoms.", "cell": [[11.005, 0.0, 0.0], [0.0, 11.005, 0.0], [0.0, 0.0, 27.0]], "added": ["S 10.84 5.45 10.81", "S 2.80 8.42 10.81", "S 8.24 8.26 10.42", "S 10.99 0.01 10.42", "S 8.18 2.72 10.41", "S 5.53 0.07 10.41", "S 5.38 5.54 10.39", "S 2.71 2.87 10.39", "S 1.87 6.38 8.48"], "others": ["Sr 2.63 5.62 11.25", "Sr 0.05 8.20 9.95", "Sr 8.19 5.50 9.89", "Sr 2.75 0.06 9.89", "Sr 10.94 2.80 9.85", "Sr 5.46 8.31 9.85", "Sr 8.25 11.00 9.79", "Sr 5.44 2.81 9.76", "O 9.48 4.21 7.95", "O 4.04 9.77 7.95", "O 1.28 9.45 7.92", "Ti 10.99 0.03 7.92", "Ti 8.21 8.26 7.92", "O 9.81 6.97 7.92", "O 7.06 6.73 7.90", "O 1.52 1.19 7.90", "Ti 5.48 0.08 7.89", "Ti 8.17 2.78 7.89", "Ti 5.40 5.58 7.88", "Ti 2.67 2.84 7.88", "O 6.80 9.53 7.88", "O 9.73 1.45 7.88", "O 6.77 4.02 7.87", "O 4.24 1.48 7.87", "O 9.56 9.70 7.86", "O 6.98 1.27 7.85", "Ti 2.80 8.38 7.82", "Ti 10.87 5.45 7.82", "O 1.12 3.82 7.80", "O 4.43 7.13 7.80", "O 4.04 4.21 7.76", "Sr 8.25 11.00 5.98", "Sr 10.94 8.32 5.97", "Sr 5.47 2.78 5.97", "Sr 2.74 0.08 5.96", "Sr 8.17 5.51 5.96", "O 2.71 8.24 5.96", "O 0.02 5.54 5.96", "Sr 5.57 8.29 5.93", "Sr 10.96 2.68 5.93", "O 8.27 2.76 5.93", "O 5.50 10.99 5.92", "O 8.27 8.23 5.92", "O 0.02 10.99 5.92", "O 2.74 2.73 5.91", "O 5.53 5.51 5.90", "Sr 2.78 5.47 5.89"]}, "beyond_DFT": {"method": "The RPA is exact exchange and the random-phase approximation's correlation on PBEsol's orbitals, in our DFT code, as single points without spin on the r²SCAN+rVV10 structures, and rSE adds renormalised single excitations. The slabs have one shifted k-point, or 2×2 where that needed a large correction, and 10 Å or more of vacuum, and the response a cutoff of 200 eV, with our DFT code's own corrections for the mesh and that cutoff. A 2×2 mesh moved three such energies by at most 2%, and six with large corrections by 1 to 22% (about 0.02 eV at most). 400 eV moved three on Si(100) by about 1%. These values haven't been checked against measurements.", "k_mesh": "1×1", "reaction": "O(surface) + H₂S(g) → S(surface) + H₂O(g)", "mean_from_the_starting_surface_eV": {"RPA": -0.27, "RPA+rSE": -0.12}, "doubts": ["rSE may overbind on a metal with an empty d shell: against 13 measured adsorptions on TiO₂ it did so by a mean 29% (0.23 eV), where the plain RPA erred by 8%."]}, "run_times": ["r²SCAN+rVV10 relaxation of the starting surface in our DFT code, with other functionals' single points (96 atoms): 449 s on 16 vCPUs (AMD EPYC).", "r²SCAN+rVV10 relaxations of a gas in our DFT code, with other functionals' single points, 4 runs (2 to 3 atoms): 143 to 800 s each on 8 vCPUs (AMD EPYC).", "relaxations with the treatment undone, on the learned potential PET-MAD-S (1.6): 157 s on 16 vCPUs (Intel Xeon 6975P-C).", "HSE06 single points in our DFT code, from r²SCAN+rVV10's states (96 atoms): 1,074 s on 32 vCPUs (Intel Xeon).", "basin hopping on the learned potentials PET-MAD-XS and PET-MAD-S (1.6), 2 runs (96 atoms): 1,709 to 2,503 s each on 16 vCPUs (AMD EPYC, Intel Xeon).", "random changes to structures, with no calculation: 7 s on 4 vCPUs (AMD EPYC).", "relaxations with a learned potential, and not DFT (96 atoms): 17 s on one shared H100.", "r²SCAN+rVV10 relaxations of a coverage's candidates in our DFT code, with other functionals' single points (96 atoms): 2,950 s on 16 vCPUs (AMD EPYC 9755).", "HSE06 single points in our DFT code, from r²SCAN+rVV10's states (96 atoms): 47 s on one H100.", "the RPA on PBEsol's orbitals, in our DFT code, 4 runs (3 to 96 atoms): 13 to 54 s each on one H100."]}